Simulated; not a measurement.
{"formula": "Mg2P2O7", "space_group": "C2/m", "property": "point defect", "of": {"defect": "interstitial H"}, "method": {"name": "HSE06 supercell at one k-point, with the atoms held where r²SCAN left them after a search in PBEsol, and corrected for its size", "program": "VASP 6.6.1, with our DFT code for the band gap and the permittivities, and pydefect 0.10.1 for the correction", "known_error": "Hydrogen's levels were 0.09 eV from measured ones on average in eight semiconductors, though in wide gaps it came out deep where a shallow state is also seen."}, "notes": ["Charges from +1 to −1 were calculated, in a supercell of 88 atoms whose images lie 9.8 Å apart. There, at one mean-value k-point, away from Γ, VASP relaxed eleven defect structures with PBEsol, and then, with r²SCAN, the best at each charge that the defect held. A relaxation stops, often at its first step in the second functional, once it is predicted to gain under 4 meV more in the first or 8 meV in the second, and that gain is counted. One that runs out of steps may have up to 50 meV left. The size correction (after Kumagai and Oba) uses a static permittivity of 6.1 to 11.6 by axis.", "Only its likeliest places were calculated, so a lower one may have been missed. Only the nearest neighbours are listed, so longer bonds may be left out.", "The remaining notes are on the crystal's structure and ground state.", "The gap in r²SCAN is typically 20 to 30% too narrow, by our tests."], "caution": "Some of these results are doubtful; see the notes after them.", "structure": {"cell": {"a": 6.462, "b": 8.288, "c": 4.507, "beta": 103.66}, "sites": [["Mg", "4g", 0, 0.3121, 0], ["P", "4i", 0.2198, 0, 0.4065], ["O", "2c", 0, 0, 0.5], ["O", "4i", 0.3811, 0, 0.7131], ["O", "8j", 0.2264, 0.1524, 0.2203]], "relaxed_in": "r²SCAN", "starting_structure": "a calculated one from the Materials Project"}, "values": {"host_band_gap_eV": 7.5, "stable_charges": [1, -1], "transition_levels": [{"charges": "+1/-1", "above_valence_band_eV": 4.46, "below_conduction_band_eV": 3.03}]}, "ground_state": {"method": "r²SCAN", "program": "our DFT code", "energy_above_hull_meV_per_atom": 0, "magnetic_order": "none"}, "notes_on_the_results": {"notes": ["VASP then ran HSE06 on three of the defect's structures and on the perfect cell, with the atoms held. Those are the states that were stable in r²SCAN or might become so, and the hybrid hasn't tested any other charge. The valence-band top is the perfect cell's highest level, moved by r²SCAN's step from its k-point to the true top, and the gap of 7.5 eV is HSE06's by our DFT code.", "As the Fermi level rises through the gap, the defect's charge goes from +1 to −1. (+1/−1) lies 4.46 eV above the valence-band top and 3.03 eV below the conduction-band bottom. It takes more than one electron at once (negative U), and there the charge 0 lies 2.02 eV higher.", "Counting from the valence-band top, the study from r²SCAN's energies, in the same gap, has (+1/−1) at 4.35 eV.", "At a charge of +1, it has 2 O at 1.13 to 1.32 Å. At a charge of −1, it has 1 P at 1.38 Å, and one O atom has moved 1.1 Å away from it.", "HSE06 often makes so wide a gap too narrow, by a few tenths of an eV or, in the widest, by over 2 eV, so levels may lie further from one edge or both than is given, and one just inside the true gap may be missed.", "Another form of this crystal is 4 meV per atom lower, so this one may be unstable to a distortion that this supercell can't hold."]}, "run_times": {"this_property": ["Our DFT code, r²SCAN single point (11 atoms, 80 k-points): 5 s on 4 vCPUs (AMD EPYC).", "Our DFT code, HSE06 single point with band energies (11 atoms, 48 k-points, bands at 2 k-points): 16 s on 16 vCPUs (AMD EPYC).", "Our DFT code, r²SCAN single point with band energies (11 atoms, 192 k-points, bands at 4 k-points): 6 s on 4 vCPUs (AMD EPYC).", "Our DFT code, r²SCAN DFPT Γ-point phonons, permittivity and Born charges with their ground state (11 atoms, 80 k-points, further k-points of its own for the field's response): 13 s on 16 vCPUs (AMD EPYC).", "pydefect, finite-size charge corrections, 13 runs: 2 to 3 s each on 4 vCPUs, summing to 36 s.", "Its runs, timed or not, include those on the perfect crystal, and the semilocal search for the defect's structures."]}}